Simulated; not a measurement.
{"formula": "La4AgGa3", "space_group": "P4/mmm", "property": "electric field gradients and quadrupole couplings", "method": {"name": "r²SCAN", "program": "dft", "known_error": "In our tests on 74 crystals, 83 quadrupole couplings of various elements lay typically 10% from the measured ones, and within 25% four times in five, though small ones can be far off."}, "notes": ["The gradients are for atoms at rest. Vzz is the tensor's principal value of largest size. A coupling is the size of eQVzz/h, for the isotope's tabulated quadrupole moment Q (Stone, IAEA, INDC(NDS)-0833, 2021). A site's number counts its element's sites in the structure's order."], "caution": "Some of these results are doubtful; see the notes after them.", "structure": {"cell": {"a": 5.323, "c": 7.675}, "sites": [["La", "4i", 0, 0.5, 0.2547], ["Ag", "1a", 0, 0, 0], ["Ga", "1b", 0, 0, 0.5], ["Ga", "1c", 0.5, 0.5, 0], ["Ga", "1d", 0.5, 0.5, 0.5]], "relaxed_in": "r²SCAN", "starting_structure": "a calculated one from the Alexandria database"}, "values": {"sites": {"La": {"Vzz_1e21_V_per_m2": 2.75, "asymmetry": 0.55, "isotope": "139La", "quadrupole_coupling_size_MHz": 13.7, "highest_NQR_line_MHz": 2.85}, "Ag": {"Vzz_1e21_V_per_m2": -0.62, "asymmetry": 0.0}, "Ga1": {"Vzz_1e21_V_per_m2": -4.39, "asymmetry": 0.0, "Vzz_axis": "along c", "isotope": "69Ga", "quadrupole_coupling_size_MHz": 18.2, "highest_NQR_line_MHz": 9.08}, "Ga2": {"Vzz_1e21_V_per_m2": 2.81, "asymmetry": 0.0, "Vzz_axis": "along c", "isotope": "69Ga", "quadrupole_coupling_size_MHz": 11.6, "highest_NQR_line_MHz": 5.8}, "Ga3": {"Vzz_1e21_V_per_m2": -1.63, "asymmetry": 0.0, "Vzz_axis": "along c", "isotope": "69Ga", "quadrupole_coupling_size_MHz": 6.72, "highest_NQR_line_MHz": 3.36}}}, "ground_state": {"method": "r²SCAN", "program": "dft", "energy_above_hull_meV_per_atom": 50, "magnetic_order": "none"}, "notes_on_the_results": {"notes": ["By Löwdin's projections, Ga1's p orbital along the axis of Vzz holds 0.86 electrons, and the two across it 0.69 each on average; Ga2's p orbital along the axis of Vzz holds 0.70 electrons, and the two across it 0.84 each on average; Ga3's p orbital along the axis of Vzz holds 0.74 electrons, and the two across it 0.70 each on average. These counts move charge from anions to cations, so they compare only between sites with like neighbours, and to about 0.03 electron. In our tests an imbalance of under 0.2 electron followed the gradient poorly.", "At La and Ag, a coarser mesh of k-points may change the gradient by up to a quarter, or by 0.04 × 10²¹ V/m² where it is small."]}, "run_times": {"this_property": ["r²SCAN single point with electric field gradients (8 atoms, 1,792 k-points): 19 s on 16 vCPUs (AMD EPYC).", "r²SCAN single point with electric field gradients (8 atoms, 864 k-points): 27 s on 4 vCPUs (AMD EPYC).", "r²SCAN single point (8 atoms, 392 k-points): 21 s on 4 vCPUs (AMD EPYC).", "Together these used 8.3 vCPU-minutes."]}}